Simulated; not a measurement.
{"formula": "CoPt4Cu", "space_group": "P4/mmm", "property": "relaxed structure and formation energy", "method": {"name": "r²SCAN", "program": "our DFT code", "known_error": "On magnetic metals in our tests, it missed measured formation enthalpies by 0.08 eV per atom and volumes by 2% on average. Its competing phases and elements may have used any of our builds. Put on one zero, their energies agreed within 0.13 meV per atom in nine of ten, but about one magnetic run in fifty ended in another state."}, "notes": ["A learned potential took the relaxation's first steps, and DFT finished it. No distortion of lower symmetry was looked for, except any that an order of spins or orbitals brings, so the crystal may be unstable against one.", "The values with spin–orbit coupling rest on a further run, with no atom moved and the spins started along c. All the others leave it out. In our tests on six compounds, our DFT code and VASP differed by 0.01 eV per atom on average in the coupling's effect on the formation energy.", "The hull is built from a list of measured and predicted phases of these elements, in the same method. Most of those were relaxed by a learned potential and then loosely by DFT, which in a few left the potential's cell as it was.", "In our tests the cohesive energies of 22 transition metals missed by 0.4 eV per atom on average, and a compound carries its elements' errors in proportion.", "The states at the Fermi level are averaged over about 0.1 eV.", "A label such as Pt1 counts that element's sites, in the structure's order.", "The formation energy is relative to ferromagnetic fcc Co (lower in r²SCAN than its usual form), fcc Pt and fcc Cu.", "Our list of phases has no other structure of this formula, so none was compared.", "r²SCAN puts the magnetic metals Cr, Fe and Co too low in energy beside many of their compounds, so one that has been made can seem unstable, most of all where that element is among its competing phases. In our tests, the formation energies of CoSb, Co₂P, Zr₂Co, HfCo₂, FeGe, FeSi and Cr₃Si lay about 0.1 to 0.2 eV per atom above measured ones, but those of Pt's alloys with Cr or Fe (CrPt₃, FePt, FePt₃ and Fe₃Pt) lay about as far below.", "r²SCAN can give a metal moments that are too large, or that the real one lacks, and can choose the wrong order."], "values": {"formation_energy_eV_per_atom": -0.131, "energy_above_hull_meV_per_atom": 23, "cohesive_energy_eV_per_atom": 5.35, "band_gap_eV": 0.0, "states_at_fermi_level_per_eV_per_atom": 0.75, "unenhanced_sommerfeld_coefficient_mJ_per_K2_per_mol_of_atoms": 1.76, "density_g_per_cm3": 17.82, "volume_Å3_per_atom": 14.02, "magnetic_order": "antiferromagnetic", "kind_of_order_is_decided_in_this_method": true, "net_moment_μB_per_formula_unit": 0.0, "formation_energy_with_spin_orbit_eV_per_atom": -0.119, "band_gap_with_spin_orbit_eV": 0.0, "states_at_fermi_level_with_spin_orbit_per_eV_per_atom": 0.81, "dimensions_of_bonding": 3, "is_polar": false, "nearest_neighbours_Å": {"Co–Pt": 2.63, "Pt–Cu": 2.64}, "neighbours": {"Co": "8 Pt at 2.63 Å and 4 Co at 2.73 Å [cuboctahedron]", "Pt1": "4 Cu at 2.64 Å and 8 Pt (4 at 2.73 and 4 at 2.83 Å) [cuboctahedron]", "Pt2": "4 Co at 2.63 Å and 8 Pt (4 at 2.73 and 4 at 2.83 Å) [cuboctahedron]", "Cu": "8 Pt at 2.64 Å and 4 Cu at 2.73 Å [cuboctahedron]"}, "lowest_mixture_of_other_formulas": [{"formula": "CoPt2", "space_group": "I4/mmm", "share_of_atoms": 0.5, "formation_energy_eV_per_atom": -0.152, "structure_is_from": "Alexandria"}, {"formula": "Pt3Cu", "space_group": "Cmmm", "share_of_atoms": 0.333, "formation_energy_eV_per_atom": -0.141, "structure_is_from": "Alexandria"}, {"formula": "PtCu", "space_group": "R-3m", "share_of_atoms": 0.167, "formation_energy_eV_per_atom": -0.184, "structure_is_from": "the Materials Project"}], "energy_above_that_mixture_meV_per_atom": 23}, "structure": {"cell": {"a": 2.725, "c": 11.326}, "sites": [["Co", "1a", 0, 0, 0], ["Pt", "2g", 0, 0, 0.3406], ["Pt", "2h", 0.5, 0.5, 0.1574], ["Cu", "1d", 0.5, 0.5, 0.5]], "relaxed_in": "r²SCAN", "before_relaxation": {"source": "a calculated one from the Alexandria database", "space_group": "P4/mmm", "cell": {"a": 2.743, "c": 11.476}, "sites": [["Co", "1a", 0, 0, 0], ["Pt", "2g", 0, 0, 0.339], ["Pt", "2h", 0.5, 0.5, 0.1567], ["Cu", "1d", 0.5, 0.5, 0.5]]}}, "notes_on_the_results": {"notes": ["The relaxed crystal is itself among the listed phases, one from Alexandria."]}, "run_times": {"relaxation_and_ground_state": ["The learned potential PET-OMat, first guess at the structure, which DFT may not use (6 atoms): 8 s on 4 vCPUs (AMD EPYC).", "Our DFT code, r²SCAN single point, 8 runs: from 9 s (6 atoms, 512 k-points, light settings) to 33 s (6 atoms, 1,296 k-points, spin-polarised) on 4 vCPUs (AMD EPYC), summing to 3.2 min.", "Our DFT code, r²SCAN single point, 3 runs (12 atoms, spin-polarised): from 16 s (256 k-points, light settings) to 27 s (648 k-points) on 16 vCPUs (AMD EPYC), summing to 60 s.", "Our DFT code, r²SCAN relaxation, 2 runs (6 atoms, spin-polarised): 12 s (484 k-points, 6 steps) and 14 s (972 k-points, 4 steps) on 16 vCPUs.", "Our DFT code, r²SCAN single point (6 atoms, 512 k-points, spin-polarised, light settings): 37 s on 4 vCPUs (AMD EPYC).", "Our DFT code, r²SCAN single point, 3 runs (24 atoms, 128 k-points, spin-polarised, light settings): 44 s to 1.8 min each on 16 vCPUs (AMD EPYC), summing to 3.9 min.", "Our DFT code, r²SCAN single point with band energies (12 atoms, 648 k-points, bands at 147 k-points, spin-polarised): 36 s on 16 vCPUs (AMD EPYC).", "Our DFT code, r²SCAN single point with density of states (12 atoms, 162 k-points, 1,296-point k-mesh for the density of states, spin-polarised): 27 s on 16 vCPUs (AMD EPYC).", "Our DFT code, r²SCAN+SOC single point with density of states (12 atoms, 162 k-points, 1,296-point k-mesh for the density of states): 6.1 min on 16 vCPUs (AMD EPYC).", "Together these used 3.6 vCPU-hours."]}}